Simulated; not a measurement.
{"material": "amorphous Ga₂Si₂O₇ on Ge", "family": "amorphous insulators on silicon, germanium and other cubic channels", "design": {"channel": "Ge", "host": "Ga", "guest": "Si", "share": 0.5, "nitrogen": 0}, "what": "one cell of amorphous Ga₂Si₂O₇", "formula": "Ga22O77Si22", "method": "Quenched from the melt with the learned potential PET-MAD, which also gave the vibrations, and relaxed with its cell in r²SCAN (our DFT code). The gap with vibrations is from one snapshot, so its difference from the gap at rest is noisy. A gap is at Γ. It passes over one filled level for every 20 anions, and up to as many empty ones that are spread over fewer than ten atoms. The optical permittivity is from r²SCAN in VASP.", "check_against_measurements": {"summary": "This method failed its check, against internal photoemission from one group on 12 channels and photoemission from seven groups on silicon. Between channels, a change in the insulator's conduction edge over the channel's valence edge was 0.68 eV off (root mean square), where 0.5 was allowed and predicting no change gives 0.70. A change of insulator was 0.69 eV off for electrons, against 0.64, and 0.87 for holes, against 0.92. Without silica, both were about twice as far off as predicting no change. Against internal photoemission, the conduction edges of insulators other than silica lay 0.5 eV too low on silicon, on average, and 0.5 eV too high on germanium. Barriers for holes were 0.7 eV too high on average, and Al₂O₃'s and HfO₂'s on silicon 0.9 to 2.3 eV too high. Nine of the alloy channels weren't compared, SiGe among them. The channel's gap, which the barrier for electrons subtracts, is unchecked, as are the density, the permittivity and the bonds.", "properties": {}}, "caveats": ["By our own rule, a cell is partly crystallised if its cations' strongest Bragg peak is over half a perfect crystal's. Glassy ones have 0.15 to 0.4 of it, and some lie between.", "The hybrid's gaps of these glasses can miss those of real films by about 2 eV either way. Silica's is 9.9 eV against a measured 8.9 (Afanas'ev and Stesmans, 2000)."], "quench_ps": 14.1, "partly_crystallised": false, "density_g_cm3": 3.169, "optical_permittivity_zz": 2.48, "gap_ev": {"r2scan": 3.389, "hse06": 4.578, "dielectric_dependent_pbe0": 6.915, "dielectric_dependent_pbe0_with_vibrations": 6.556}, "cations": {"Ga": {"anions_around": 4.0, "median_bond_angstrom": 1.858}, "Si": {"anions_around": 4.0, "median_bond_angstrom": 1.616}}, "largest_force_left_ev_angstrom": 0.049, "structure_from_learned_potential": {"lattice_angstrom": [[12.178, 0.0, 0.0], [0.0, 12.178, 0.0], [0.0, 0.0, 12.178]], "sites_fractional": [["O", 0.9083, 0.4119, 0.7627], ["Ga", 0.6754, 0.5853, 0.876], ["O", 0.5489, 0.6851, 0.8594], ["O", 0.9736, 0.0837, 0.0535], ["Ga", 0.9889, 0.9498, 0.0064], ["O", 0.4499, 0.6922, 0.5701], ["Ga", 0.0876, 0.101, 0.7188], ["O", 0.7435, 0.0688, 0.9246], ["O", 0.8916, 0.7664, 0.5114], ["Ga", 0.4912, 0.8129, 0.3371], ["O", 0.6088, 0.4591, 0.9182], ["O", 0.3292, 0.5605, 0.9396], ["O", 0.4297, 0.9685, 0.1611], ["O", 0.2601, 0.642, 0.6487], ["O", 0.8067, 0.6016, 0.4067], ["O", 0.2275, 0.1395, 0.0411], ["O", 0.3814, 0.5308, 0.2443], ["O", 0.2742, 0.1185, 0.3541], ["Si", 0.2048, 0.0448, 0.9527], ["Si", 0.9146, 0.9296, 0.7363], ["O", 0.128, 0.0853, 0.8573], ["O", 0.8233, 0.7949, 0.3058], ["O", 0.0036, 0.6775, 0.3565], ["O", 0.6622, 0.2554, 0.2739], ["O", 0.3783, 0.0619, 0.5607], ["Ga", 0.7966, 0.1919, 0.2563], ["Si", 0.5519, 0.3506, 0.8702], ["O", 0.064, 0.2763, 0.0849], ["Ga", 0.394, 0.055, 0.4035], ["Ga", 0.7512, 0.9198, 0.2935], ["O", 0.0124, 0.3531, 0.5345], ["Si", 0.9036, 0.2815, 0.7978], ["O", 0.3879, 0.4789, 0.5869], ["Ga", 0.8143, 0.808, 0.9195], ["Si", 0.2197, 0.2354, 0.3248], ["O", 0.92, 0.9172, 0.8719], ["O", 0.78, 0.6696, 0.944], ["Si", 0.3478, 0.6058, 0.5584], ["O", 0.2087, 0.7971, 0.7955], ["Si", 0.1993, 0.7613, 0.6708], ["O", 0.5101, 0.0921, 0.322], ["O", 0.4322, 0.418, 0.0689], ["O", 0.4639, 0.8997, 0.7247], ["Si", 0.9474, 0.723, 0.6231], ["O", 0.9246, 0.5956, 0.6485], ["Si", 0.8811, 0.7125, 0.3904], ["O", 0.1041, 0.6988, 0.9833], ["Ga", 0.7799, 0.2979, 0.4849], ["O", 0.6814, 0.2139, 0.5463], ["Ga", 0.5774, 0.8003, 0.7637], ["Si", 0.7318, 0.5204, 0.4751], ["O", 0.1912, 0.168, 0.6286], ["O", 0.5957, 0.743, 0.4153], ["O", 0.6278, 0.5725, 0.5351], ["O", 0.8886, 0.8004, 0.7152], ["Si", 0.4794, 0.5085, 0.1562], ["Ga", 0.4566, 0.0309, 0.8099], ["O", 0.0895, 0.2215, 0.3311], ["O", 0.3799, 0.2751, 0.6041], ["O", 0.4968, 0.3453, 0.3891], ["O", 0.0451, 0.4635, 0.3221], ["O", 0.1432, 0.9299, 0.0024], ["O", 0.1852, 0.6239, 0.2575], ["Ga", 0.2075, 0.7917, 0.9416], ["Si", 0.1949, 0.2634, 0.0827], ["O", 0.5702, 0.3248, 0.7417], ["O", 0.2541, 0.3312, 0.4138], ["O", 0.2553, 0.8526, 0.5934], ["Si", 0.8424, 0.5002, 0.69], ["O", 0.8078, 0.006, 0.7162], ["O", 0.5249, 0.9992, 0.9418], ["Ga", 0.4132, 0.9289, 0.0215], ["Si", 0.7131, 0.0133, 0.8098], ["Ga", 0.3494, 0.3867, 0.7112], ["O", 0.3579, 0.7892, 0.9897], ["O", 0.9057, 0.8279, 0.0536], ["O", 0.8096, 0.049, 0.2964], ["O", 0.7363, 0.5506, 0.7449], ["O", 0.3075, 0.5997, 0.4333], ["O", 0.5822, 0.4551, 0.2208], ["O", 0.601, 0.9039, 0.2618], ["Ga", 0.9895, 0.7013, 0.0694], ["Si", 0.3108, 0.6282, 0.3012], ["O", 0.8516, 0.2429, 0.1291], ["Ga", 0.3823, 0.3651, 0.4737], ["Si", 0.3448, 0.4331, 0.9706], ["O", 0.6365, 0.7691, 0.6323], ["O", 0.8709, 0.2719, 0.3735], ["O", 0.4305, 0.9088, 0.4397], ["Si", 0.5813, 0.6974, 0.5371], ["O", 0.6904, 0.8786, 0.8397], ["O", 0.076, 0.7434, 0.6268], ["O", 0.799, 0.4444, 0.5686], ["O", 0.6082, 0.0765, 0.7511], ["O", 0.411, 0.3821, 0.8561], ["O", 0.6971, 0.4161, 0.4006], ["O", 0.2042, 0.3893, 0.7234], ["O", 0.5621, 0.2444, 0.9467], ["Ga", 0.0136, 0.3344, 0.3865], ["Ga", 0.1073, 0.322, 0.6375], ["Ga", 0.6203, 0.1177, 0.9949], ["Si", 0.057, 0.5836, 0.2759], ["O", 0.2413, 0.3557, 0.9955], ["O", 0.925, 0.2598, 0.9253], ["O", 0.5132, 0.6192, 0.0908], ["O", 0.9843, 0.5942, 0.1639], ["O", 0.625, 0.0791, 0.1358], ["O", 0.0089, 0.2316, 0.7263], ["O", 0.3741, 0.7429, 0.2798], ["Ga", 0.6593, 0.217, 0.6907], ["Ga", 0.3914, 0.9029, 0.587], ["O", 0.253, 0.2775, 0.2006], ["O", 0.3211, 0.9916, 0.9167], ["Ga", 0.4386, 0.6602, 0.9685], ["Si", 0.5397, 0.0214, 0.2163], ["Si", 0.6027, 0.3624, 0.3141], ["Si", 0.3253, 0.157, 0.6379], ["O", 0.3652, 0.1351, 0.7608], ["Si", 0.951, 0.2143, 0.0489], ["O", 0.0183, 0.9787, 0.6753], ["O", 0.7902, 0.2323, 0.7586]]}, "structure_after_r2scan": {"lattice_angstrom": [[11.918, -0.174, -0.17], [-0.174, 12.099, 0.146], [-0.17, 0.146, 12.302]], "sites_fractional": [["O", 0.9178, 0.4131, 0.7629], ["Ga", 0.6838, 0.58, 0.8822], ["O", 0.5574, 0.6817, 0.8658], ["O", 0.9781, 0.0784, 0.0568], ["Ga", 0.99, 0.9434, 0.0135], ["O", 0.4495, 0.6962, 0.563], ["Ga", 0.0923, 0.103, 0.7285], ["O", 0.7522, 0.0632, 0.9304], ["O", 0.8836, 0.7641, 0.5064], ["Ga", 0.496, 0.8163, 0.3449], ["O", 0.6171, 0.4494, 0.9188], ["O", 0.3292, 0.5539, 0.9325], ["O", 0.4254, 0.9716, 0.1552], ["O", 0.2543, 0.6445, 0.635], ["O", 0.7996, 0.5959, 0.4045], ["O", 0.2317, 0.1319, 0.0553], ["O", 0.3649, 0.5352, 0.2293], ["O", 0.27, 0.1184, 0.3621], ["Si", 0.2083, 0.046, 0.9592], ["Si", 0.919, 0.9281, 0.7409], ["O", 0.1333, 0.1018, 0.867], ["O", 0.8159, 0.7962, 0.3024], ["O", 0.9964, 0.6801, 0.3507], ["O", 0.6499, 0.2673, 0.256], ["O", 0.3849, 0.0677, 0.5584], ["Ga", 0.7831, 0.1992, 0.2522], ["Si", 0.5555, 0.3437, 0.8646], ["O", 0.0683, 0.2721, 0.0966], ["Ga", 0.3974, 0.0588, 0.4022], ["Ga", 0.7527, 0.9252, 0.2976], ["O", 0.9919, 0.3284, 0.521], ["Si", 0.9092, 0.2831, 0.8046], ["O", 0.3861, 0.4826, 0.5841], ["Ga", 0.8075, 0.8159, 0.9284], ["Si", 0.2178, 0.235, 0.327], ["O", 0.9271, 0.9101, 0.8742], ["O", 0.8005, 0.666, 0.9523], ["Si", 0.3438, 0.6082, 0.5498], ["O", 0.2151, 0.7838, 0.7942], ["Si", 0.2005, 0.7635, 0.6673], ["O", 0.5098, 0.0949, 0.3153], ["O", 0.438, 0.4185, 0.0688], ["O", 0.4673, 0.8984, 0.7268], ["Si", 0.9442, 0.7293, 0.6198], ["O", 0.9309, 0.6003, 0.6515], ["Si", 0.8732, 0.7107, 0.3871], ["O", 0.0697, 0.705, 0.9672], ["Ga", 0.83, 0.2955, 0.5028], ["O", 0.7202, 0.2114, 0.556], ["Ga", 0.5781, 0.7976, 0.7657], ["Si", 0.726, 0.5139, 0.4788], ["O", 0.1887, 0.1679, 0.6266], ["O", 0.6068, 0.7535, 0.4249], ["O", 0.6259, 0.5714, 0.5386], ["O", 0.8842, 0.8036, 0.7082], ["Si", 0.4747, 0.5132, 0.1576], ["Ga", 0.4595, 0.0289, 0.8124], ["O", 0.084, 0.2186, 0.3235], ["O", 0.3806, 0.2788, 0.605], ["O", 0.4844, 0.3307, 0.3859], ["O", 0.052, 0.4718, 0.3236], ["O", 0.1449, 0.9256, 0.9995], ["O", 0.1777, 0.6405, 0.2495], ["Ga", 0.1933, 0.7834, 0.9372], ["Si", 0.201, 0.2574, 0.0894], ["O", 0.572, 0.3247, 0.7365], ["O", 0.2438, 0.3303, 0.4188], ["O", 0.2586, 0.8618, 0.5975], ["Si", 0.8469, 0.504, 0.6944], ["O", 0.8163, 0.0125, 0.7231], ["O", 0.5314, 0.9889, 0.9427], ["Ga", 0.4128, 0.9223, 0.0204], ["Si", 0.7197, 0.0174, 0.8126], ["Ga", 0.3468, 0.3879, 0.7071], ["O", 0.3503, 0.7829, 0.9887], ["O", 0.8918, 0.8305, 0.0612], ["O", 0.8028, 0.0593, 0.309], ["O", 0.7438, 0.5531, 0.753], ["O", 0.3055, 0.5957, 0.4243], ["O", 0.5723, 0.4694, 0.2385], ["O", 0.5987, 0.9065, 0.2628], ["Ga", 0.9492, 0.6828, 0.0478], ["Si", 0.3062, 0.6324, 0.2938], ["O", 0.8467, 0.2338, 0.1224], ["Ga", 0.3792, 0.3691, 0.4737], ["Si", 0.3496, 0.4269, 0.9674], ["O", 0.6413, 0.764, 0.6415], ["O", 0.8616, 0.287, 0.3587], ["O", 0.4346, 0.9124, 0.4418], ["Si", 0.586, 0.6981, 0.5417], ["O", 0.6933, 0.8791, 0.8411], ["O", 0.0743, 0.7571, 0.6197], ["O", 0.801, 0.4474, 0.5761], ["O", 0.6121, 0.0785, 0.7527], ["O", 0.4123, 0.3788, 0.8525], ["O", 0.686, 0.4087, 0.4123], ["O", 0.1975, 0.3924, 0.7054], ["O", 0.5595, 0.2327, 0.9378], ["Ga", 0.0102, 0.3355, 0.364], ["Ga", 0.0985, 0.3137, 0.6271], ["Ga", 0.6276, 0.1126, 0.995], ["Si", 0.0492, 0.592, 0.2691], ["O", 0.246, 0.3446, 0.9945], ["O", 0.9421, 0.2612, 0.929], ["O", 0.5151, 0.6231, 0.0901], ["O", 0.9699, 0.5919, 0.1599], ["O", 0.6307, 0.0797, 0.1369], ["O", 0.0031, 0.2286, 0.7241], ["O", 0.3799, 0.7451, 0.2801], ["Ga", 0.667, 0.2217, 0.6888], ["Ga", 0.3989, 0.9082, 0.5869], ["O", 0.2609, 0.2784, 0.2067], ["O", 0.3239, 0.9965, 0.9183], ["Ga", 0.4372, 0.6596, 0.9667], ["Si", 0.538, 0.0232, 0.2135], ["Si", 0.5958, 0.3629, 0.3189], ["Si", 0.3269, 0.1567, 0.6344], ["O", 0.3658, 0.13, 0.7567], ["Si", 0.9537, 0.2088, 0.0529], ["O", 0.0287, 0.9764, 0.6854], ["O", 0.7855, 0.237, 0.7824]]}, "run_times": ["r²SCAN and HSE06 on the channel's crystal in our DFT code (8 atoms): 44 s on 16 vCPUs (Intel Xeon).", "melt, quench and vibrations of the glass with PET-MAD, 6 runs (121 atoms): 2,472 to 2,570 s each on 4 vCPUs (AMD EPYC).", "r²SCAN relaxation of the glass in our DFT code, 6 runs (121 atoms): 271 to 536 s each on 16 vCPUs (AMD EPYC, Intel Xeon).", "levels of the glass in our DFT code, once with HSE06 and twice with dielectric-dependent PBE0, 6 runs (121 atoms): 306 to 722 s each on 16 vCPUs (AMD EPYC).", "melt and quench of the insulator on the channel with PET-MAD, 10 runs (247 atoms): 637 to 1,507 s each on 16 vCPUs (AMD EPYC).", "r²SCAN relaxation of the stack in our DFT code, 10 runs (247 atoms): 247 to 859 s each on 16 vCPUs (AMD EPYC, Intel Xeon)."]}